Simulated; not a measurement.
{"formula": "Nb3Mn2Al3", "space_group": "Immm", "property": "magnetic ordering temperature, exchange couplings and magnons", "method": {"name": "r²SCAN linear response, with a classical Monte Carlo", "program": "The DFT code and UppASD 6.0.2"}, "notes": ["The spins are turned slightly, with all the electrons free to relax, and the energy is mapped on E = −Σ J e·e over pairs of unit vectors, so a positive J favours parallel spins.", "The model leaves out anisotropy, which can hold a collinear order against a small gain.", "The Curie–Weiss temperature is much rougher than an ordering temperature, and can have the wrong sign where couplings compete.", "A coupling's neighbours are the number of such pairs that an atom of its first site has, on average.", "An element's sites are numbered as they come in the structure.", "The remaining notes are on the crystal's structure and ground state.", "r²SCAN can give a metal moments that are too large, or that the real one lacks, and can choose the wrong order."], "caution": "Some of these results are doubtful; see the notes after them.", "values": {"neel_temperature_K": null, "mean_field_temperature_K": null, "curie_weiss_temperature_K": 33, "model_keeps_the_order": false, "magnon_bandwidth_meV": null, "mean_spins_with_what_they_induce_μB": {"Mn": 2.69}, "chief_couplings": [{"pair": "Mn–Mn", "distance_Å": 2.89, "neighbours": 4, "spins": "parallel", "J_meV": -18.6}, {"pair": "Mn–Mn", "distance_Å": 4.07, "neighbours": 2, "spins": "parallel", "J_meV": 9.2}, {"pair": "Mn–Mn", "distance_Å": 4.11, "neighbours": 2, "spins": "parallel", "J_meV": 13.4}, {"pair": "Mn–Mn", "distance_Å": 5.78, "neighbours": 4, "spins": "parallel", "J_meV": 7.7}, {"pair": "Mn–Mn", "distance_Å": 7.65, "neighbours": 1, "spins": "opposed", "J_meV": 9.5}, {"pair": "Mn–Mn", "distance_Å": 8.14, "neighbours": 8, "spins": "opposed", "J_meV": -5.3}, {"pair": "Mn–Mn", "distance_Å": 8.14, "neighbours": 2, "spins": "parallel", "J_meV": -1.1}, {"pair": "Mn–Mn", "distance_Å": 8.67, "neighbours": 4, "spins": "parallel", "J_meV": 8.6}, {"pair": "Mn–Mn", "distance_Å": 8.67, "neighbours": 4, "spins": "opposed", "J_meV": 1.4}]}, "structure": {"cell": {"a": 4.107, "b": 4.068, "c": 15.234}, "sites": [["Nb", "2a", 0, 0, 0], ["Nb", "4j", 0.5, 0, 0.3704], ["Mn", "4i", 0, 0, 0.249], ["Al", "2c", 0.5, 0.5, 0], ["Al", "4j", 0.5, 0, 0.1364]], "relaxed_in": "r²SCAN", "starting_structure": "a calculated one from the Alexandria database"}, "ground_state": {"method": "r²SCAN", "program": "dft", "energy_above_hull_meV_per_atom": 66, "magnetic_order": "antiferromagnetic"}, "notes_on_the_results": {"notes": ["In this calculation it is a metal. The moment on Nb2 (0.46 μB) counts as induced, and not as a spin. Induced moments are by Hirshfeld's partitioning.", "All of one atom's couplings add up to: Mn +59.2 meV. In such a sum each counts as positive where it favours this order. The model fades them out between 12 and 24 Å, and each sum is of the faded ones, though the chief couplings are given whole. In the model, parallel spins lie 25 meV per spin above this order, with the structure held.", "Cooled in UppASD, the model ends in a spiral or canted state, 66 meV per spin below this order. That gain is 69.2% of the cooled state's energy. In that state the Mn–Mn pairs at 2.89 Å that are parallel in this order have a mean cosine of −0.81, and the Mn–Mn pairs at 11.56 Å that are parallel in this order have a mean cosine of −0.81.", "In a classical Monte Carlo (UppASD) the cooled state orders at 585 K, against 739 K in mean field. Since that state isn't the collinear order that was calculated, neither of its temperatures is given as a value. Couplings from small turns may not hold so far from the calculated order, so they suggest only that turning some spins would lower it.", "The response is on a k-mesh of 432 points, with a smearing of 0.1 eV.", "A metal's distant couplings converge slowly. In our test on 142 metals of up to 16 atoms, by the force theorem, a k-mesh 1.5 times as fine, with the couplings faded out by 36 Å, changed the mean-field temperature by a median 1%. It changed those stiffnesses and magnon speeds that we would give as values by a median 3%, and one in ten by over 14%, and it reversed the order's stability against small turns in 9 of the metals."]}, "run_times": {"this_property": ["r²SCAN single point (16 atoms, 80 k-points, spin-polarised, light settings): 40 s on 4 vCPUs (Intel Xeon).", "r²SCAN single point with exchange couplings (16 atoms, 432 k-points, spin-polarised): 20 min on 16 vCPUs (Intel Xeon).", "UppASD, classical Heisenberg Monte Carlo temperature scan with the model's ground state (4 spins and 1,828 couplings per cell, supercells of some thousands of spins): 11 min on 2 vCPUs (AMD EPYC).", "Together these used 5.9 vCPU-hours."]}}